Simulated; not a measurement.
{"film": "amorphous Ga–Zn oxide (Ga:Zn = 2:1)", "defect": "an oxygen vacancy", "method": "Plane-wave PAW DFT in VASP 6.6.1, with the potentials In_d, Ga_d_GW, Zn, O and H, at 450 eV, in a periodic amorphous cell of about 72 metal atoms, made self-consistent at the one k-point (¼, ¼, ¼). Each run begins with a rough one in PBEsol, which in a charged cell gives a BRMIX warning, as it starts from neutral atoms. Every run is a single point at a structure that r²SCAN relaxed in our DFT code, in a cell that a learned potential had quenched. A defect's structure is a minimum from a search about one site. It needn't be the lowest there, nor its charge the stable one. The cell has one defect for about 100 O, and a uniform background cancels any charge. Its O are matched to the perfect film's by the least movement, which also names any vacant site, and a distance from the defect is from the nearest of that site and its H. r²SCAN and LAK are meta-GGAs, and HSE06 is a screened hybrid. A quadrupole coupling, as NMR sees it, is C_Q = eQV_zz/h, where V_zz is the largest principal value in size of the electric field gradient at the nucleus, with the atoms at rest and no spin. η is that tensor's asymmetry, from 0 to 1, and near 1 the sign of C_Q means little. Q is 2.85783 for ²H, −25.58 for ¹⁷O, 772 for ¹¹⁵In, 107 for ⁷¹Ga and 122 for ⁶⁷Zn, in mb (Pyykkö, Mol. Phys. 116, 1328, 2018), the last good to 8%. The cores are frozen, so their polarisation is left out. The atoms described are any H, any hydroxyl's O, the nearest metal to any H on metal and, where electrons are trapped, the nearby metal or pair of metals whose spheres gain most s electrons in r²SCAN. Beside an H, those must also match the metals that hold the electrons in our DFT code. If that leaves no O or no metal, the most changed one is added, which is that within 4 Å whose 1s level the defect moves most, up or down. In, Ga and Zn count as bonded to O within 2.65, 2.35 and 2.5 Å, and to H within 2.45, 2.2 and 2.25, and H to O within 1.3.", "film's_making": "The film is modelled by 8 cubic, periodic and stoichiometric cells of 168 atoms, with no surface and no hydrogen of their own. A learned potential cooled each from a melt, at 10 K/ps from 1,900 to 700 K, at no pressure. r²SCAN relaxed the cells to zero pressure, though a cube keeps a shear stress of about 1 GPa, and aged them: it put a vacancy (neutral, and +2) or a proton at each O, or a hydride beside each metal atom, relaxed, undid that and relaxed again, and kept any form that was over 0.04 eV lower with no O–O or metal–metal bond. A wider search can still find lower ones. A sputtered or ALD film isn't made so, and its structure may differ.", "known_errors": "Against PySCF's r²SCAN with all electrons in 11 small molecules, the gradients at In, Ga and Zn were on average 10 to 12% too small with the usual potentials, and 2 to 4% with semicore ones, which free the next s and p shells. With either they were about 4% too small at O, and 3% too large at H. In four cells of amorphous InGaZnO₄, semicore potentials raised In's by 10%, Ga's by 9% and Zn's by 4%. No value here is corrected for that. In five defects' cells with the usual potentials, a cutoff of 600 eV or four k-points moved an element's in r²SCAN by under 1% on average. No larger cell was tried, and no second code has repeated a film.", "lab_check": "Against seven measured couplings of Zn, Ga and O in crystalline oxides and hydroxides, r²SCAN's median miss was 20%, which misses our bar of 15%, LAK's 20% and HSE06's 18%. r²SCAN's were 20 to 26% too small at three Ga, 43% at the one Zn, and up to 17% too large at three O. With semicore potentials, which we tried afterwards, its median miss was 18%. We found none at In or H, or in a film.", "series": "Quadrupole couplings: oxygen vacancies in amorphous Ga–Zn oxide (Ga:Zn = 2:1)", "cell": {"name": "cell 2, site 156", "atoms_with_no_defect": "Ga48 Zn24 O96", "side_Å": 12.77, "film's_density_g/cm³": 5.08}, "charge": "0", "metals_about_the_vacant_site_in_the_perfect_film": "Ga3", "atoms_within_4_Å_of_the_defect_or_described_below,_by_their_numbers_in_this_cell,_xyz_in_Å": "the vacant site: 0.00 0.00 0.00; Ga 37: -1.41 -0.09 -0.13; Ga 5: 0.75 -0.43 1.36; O 152: -0.74 -1.94 -0.78; Ga 38: 0.87 -1.46 -1.57; O 150: 2.18 -0.36 -0.75; O 139: -0.50 -1.08 2.62; O 147: -2.29 0.41 -1.72; O 130: 1.96 -1.84 1.36; O 125: 1.79 0.88 2.31; O 96: -2.80 0.56 1.11; O 76: 1.29 2.40 -1.55; Zn 56: 0.14 3.18 -0.02; O 80: 0.84 -0.53 -3.15; Ga 16: 2.71 1.20 -1.52; O 79: -0.74 2.67 2.08; O 131: -1.74 3.01 -0.54; Ga 39: -1.78 -2.33 2.38; Ga 44: -2.27 1.80 2.43; Zn 70: 3.58 -1.12 0.60; O 100: -2.89 -2.32 0.89; Ga 26: -2.24 2.21 -2.15; Ga 12: 0.95 2.46 2.76; Ga 2: -1.60 -3.53 -0.14; O 122: 1.93 -3.01 -1.74; O 99: 1.67 3.40 1.23", "nuclei": [{"nucleus": "¹⁷O of atom 100", "is": "the most changed O within 4 Å", "neighbours_(and_how_many_O_each_metal_has)": "Ga at 1.86 Å (4 O), Ga at 1.90 Å (5 O), Ga at 2.04 Å (5 O)", "from_the_defect_Å": 3.81, "in_the_perfect_film": "Ga at 1.89 Å (4 O), Ga at 1.96 Å (5 O), Ga at 2.17 Å (5 O), Ga at 2.18 Å (5 O)", "moved_from_there_Å": 0.17, "in_the_perfect_film_in_r²SCAN": {"C_Q_MHz": 3.41, "η": 0.52}, "C_Q_MHz": {"r²SCAN": 4.69, "LAK": 4.47, "HSE06": 4.8}, "η": {"r²SCAN": 0.41, "LAK": 0.4, "HSE06": 0.44}}, {"nucleus": "⁷¹Ga of atom 37", "is": "a metal with a share of the trapped electrons", "neighbours": "O at 1.89, 1.98 and 2.07 Å; nearest metal Ga at 2.64 Å", "from_the_defect_Å": 1.42, "in_the_perfect_film": "O at 1.87, 1.92, 1.94, 1.97 and 2.18 Å; nearest metal Ga at 2.94 Å", "moved_from_there_Å": 0.62, "s_electrons_gained_in_r²SCAN": 0.16, "in_the_perfect_film_in_r²SCAN": {"C_Q_MHz": 13.7, "η": 0.94}, "C_Q_MHz": {"r²SCAN": 29.8, "LAK": -30.9, "HSE06": -30.9}, "η": {"r²SCAN": 0.98, "LAK": 0.97, "HSE06": 0.99}}, {"nucleus": "⁷¹Ga of atom 5", "is": "a metal with a share of the trapped electrons", "neighbours": "O at 1.85, 1.88 and 1.93 Å; nearest metal Ga at 2.64 Å", "from_the_defect_Å": 1.61, "in_the_perfect_film": "O at 1.81, 1.84, 1.86 and 1.88 Å; nearest metal Zn at 2.99 Å", "moved_from_there_Å": 0.26, "s_electrons_gained_in_r²SCAN": 0.05, "in_the_perfect_film_in_r²SCAN": {"C_Q_MHz": -14.6, "η": 0.14}, "C_Q_MHz": {"r²SCAN": -18.9, "LAK": -20.0, "HSE06": -19.7}, "η": {"r²SCAN": 0.43, "LAK": 0.38, "HSE06": 0.41}}], "other_atoms_within_4_Å": {"columns": "the atom (and its neighbours), its distance from the defect in Å, C_Q in MHz in the perfect film in r²SCAN, the same here in r²SCAN, LAK and HSE06, and η here in r²SCAN", "rows": ["O 152 (Ga3) 2.22 5.13 5.89 5.53 6.10 0.76", "Ga 38 (4 O, was 5 O) 2.31 -10.0 14.2 14.3 14.7 0.90", "O 150 (Ga2Zn) 2.33 3.84 -4.14 -4.00 -4.31 0.83", "O 139 (Ga2Zn) 2.88 5.12 5.37 5.01 5.53 0.68", "O 147 (Ga2Zn) 2.90 5.73 5.82 5.43 5.98 0.26", "O 130 (GaZn2) 3.01 -3.93 -4.56 -4.33 -4.70 0.49", "O 125 (Ga3) 3.06 6.30 6.44 6.11 6.63 0.16", "O 96 (Ga3) 3.07 6.08 5.90 5.57 6.06 0.46", "O 76 (Ga2Zn) 3.13 5.00 4.72 4.43 4.89 0.20", "Zn 56 (5 O) 3.19 -15.4 -21.4 -21.8 -21.9 0.32", "O 80 (Ga3) 3.30 4.64 4.41 4.09 4.58 0.55", "Ga 16 (4 O) 3.33 -14.9 -14.7 -14.9 -15.4 0.41", "O 79 (Ga2Zn) 3.46 4.27 4.07 3.75 4.25 0.85", "O 131 (Ga2Zn) 3.52 6.26 6.14 5.83 6.27 0.57", "Ga 39 (4 O) 3.78 19.0 21.3 21.2 21.9 0.63", "Ga 44 (4 O) 3.78 16.3 19.2 19.1 19.9 0.43", "Zn 70 (4 O) 3.80 28.4 31.4 31.8 31.7 0.28", "Ga 26 (4 O) 3.81 11.4 -12.3 -12.4 -13.1 0.84", "Ga 12 (4 O) 3.82 23.1 23.8 24.0 24.8 0.78", "Ga 2 (5 O) 3.88 -20.3 -16.2 -16.4 -17.0 0.67", "O 122 (Ga3) 3.98 5.78 5.72 5.26 5.95 0.31", "O 99 (Ga2Zn2) 3.98 -2.50 2.52 2.41 2.55 0.85"]}, "run_times": ["r²SCAN ground state, with core levels and field gradients, in VASP, 2 runs (167 to 168 atoms): 451 to 495 s each on 16 vCPUs (Intel Xeon).", "LAK ground state, with core levels and field gradients, in VASP (167 atoms): 742 s on 16 vCPUs (AMD EPYC).", "HSE06 ground state, with core levels and field gradients, in VASP (167 atoms): 2,888 s on 16 vCPUs (AMD EPYC)."]}